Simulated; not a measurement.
{"formula": "YRhPtIn", "space_group": "F-43m", "property": "optical response and colour of a metal", "method": {"name": "r²SCAN", "program": "dft", "known_error": "In our tests on 21 metals, its reflectance near 633 nm missed the measured one by 4 percentage points in the median, but by 19 to 28 in copper, TiN and AuAl₂, and in an earlier test by 38 in VN."}, "notes": ["The spectrum is that of independent particles, without local fields or spin–orbit coupling. The free electrons' damping isn't calculated, but taken as 0.1 eV. The transitions between bands are smeared by 0.1 eV, and their lifetimes, which would smooth peaks and dips, are left out.", "A reflectance is a flat surface's at normal incidence, and the colour is that of its mirror reflection in daylight. They and ε are means over polarisations. The film is free-standing and has that mean ε, and the sunlight is AM1.5G. The sphere is far smaller than the wavelength, and a value for a range is a mean over photon energy.", "The lowest plasmon is taken as the first energy at which ε₁ rises through zero with an ε₂ under 2, or under 5 if that zero is sharp. The strongest peak of energy loss can lie far higher. Over 8 eV ε₁ often grazes zero, so the plasmon can be many eV wide, and another zero could have counted. Its energy hasn't been tested against measurement."], "structure": {"cell": {"a": 6.681}, "sites": [["Y", "4a", 0, 0, 0], ["Rh", "4c", 0.25, 0.25, 0.25], ["Pt", "4d", 0.75, 0.75, 0.75], ["In", "4b", 0.5, 0.5, 0.5]], "relaxed_in": "r²SCAN", "starting_structure": "a calculated one from the Alexandria database"}, "values": {"unscreened_plasma_energy_of_free_electrons_eV": 5.87, "lowest_plasmon_eV": 12.7, "interband_onset_eV": null, "reflectance_percent": {"450 nm": 42, "550 nm": 43, "633 nm": 48, "650 nm": 49}, "permittivity_at_633_nm": {"ε1": -2.3, "ε2": 10}, "interband_ε2": {"0.5 eV": 23, "0.75 eV": 17, "1 eV": 30, "1.25 eV": 18, "1.5 eV": 12, "2 eV": 9.8, "3 eV": 9.8, "5 eV": 7.5}, "plasmonic_quality_−ε1/ε2_at_633_nm": 0.22, "colour_CIELAB": {"L*": 72, "a*": 1, "b*": 2, "C*": 3}, "sunlight_absorbed_by_an_opaque_piece_percent": 39, "daylight_through_a_10_nm_film_percent": 38, "absorption_of_a_small_sphere_in_water_um2_per_um3": {"400 to 700 nm": 22, "700 to 1350 nm": 6.9}, "mean_interband_ε2_from_800_to_2500_nm": 20}, "ground_state": {"method": "r²SCAN", "program": "dft", "energy_above_hull_meV_per_atom": 87, "magnetic_order": "none"}, "notes_on_the_results": {"notes": ["The mean ε₁ first rises through zero at 2.17 eV, but with an ε₂ of 10 that is too damped to count as a plasmon. The lowest zero that is sharp, or has little loss, is the plasmon at 12.70 eV.", "Up to 8 eV, the mean ε₂ of the transitions between bands has local peaks of 32 at 1.0 eV, 9.8 at 5.4 eV and 7.1 at 7.3 eV. It is already over 1 at 0.3 eV, the lowest energy that is looked at, so no onset is given. A clear window, in which it stays under 1 just above the plasmon, is looked for only where the plasmon lies under 5 eV.", "Between 0.5 and 5 eV, a small sphere of it in water absorbs with its most prominent peak at 4.88 eV, where its cross-section for each volume is 51 μm² per μm³ and ε is 0.81 + 7.8i. The sphere's plasmon needs ε₁ near −3.5 and a small ε₂."]}, "run_times": {"this_property": ["r²SCAN single point with independent-particle optics (4 atoms, 9×9×9 k-mesh, 69 bands, k·p interpolation between the k-points): 23 s on 4 vCPUs (AMD EPYC)."]}}